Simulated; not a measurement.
{"formula": "SrFeF5", "space_group": "Cm", "property": "Bader charges", "method": {"name": "r²SCAN+U (U = 2.5 eV on Fe), with Bader's analysis of the density", "program": "our DFT code", "known_error": "In our tests on over 100 crystals, our DFT code's and VASP's mean charges of an element differed by 0.01 e in the median, and by about 0.3 e at most, in perchlorates, where our DFT code's match a calculation with all the electrons."}, "notes": ["A Bader charge is not an oxidation state: in a salt it's usually smaller, and in an alloy it also counts how the atoms share the space.", "Our own script averages the atoms' charges, and gives any maximum of the density on a bond between two like atoms of a non-metal or metalloid to those atoms.", "The remaining notes are on the crystal's structure and ground state.", "In our tests on five chlorides and bromides, the gap in r²SCAN with a U was up to 1.5 eV too narrow. We have tested no fluoride, whose gap may be several eV too narrow.", "r²SCAN+U can choose the wrong magnetic order, or give one to a crystal that really has none."], "caution": "The crystal's structure or ground state is in some doubt; see the notes after the results.", "structure": {"cell": {"a": 9.572, "b": 3.983, "c": 5.457, "beta": 91.39}, "sites": [["Sr", "2a", 0, 0, 0], ["Fe", "2a", 0.3236, 0, 0.5345], ["F", "2a", 0.1569, 0, 0.3509], ["F", "2a", 0.2337, 0, 0.8425], ["F", "2a", 0.4315, 0, 0.2397], ["F", "2a", 0.4965, 0, 0.737], ["F", "2a", 0.8425, 0, 0.5499]], "relaxed_in": "r²SCAN+U (U = 2.5 eV on Fe)", "starting_structure": "a calculated one from the Open Quantum Materials Database"}, "values": {"mean_charges_e": {"Sr": 1.75, "Fe": 2.15, "F": -0.78}, "mean_basin_volumes_Å3": {"Sr": 17.4, "Fe": 7.3, "F": 15.3}}, "ground_state": {"method": "r²SCAN+U", "program": "our DFT code", "energy_above_hull_meV_per_atom": 51, "magnetic_order": "antiferromagnetic"}, "notes_on_the_results": {"notes": ["The basins leave out 2% of the cell, where the density is under 0.001 electrons per bohr³.", "The remaining notes are on the crystal's structure and ground state.", "The crystal's relaxation moved far from the starting structure.", "The crystal lies 51 meV per atom above another structure of this formula, a measured one (COD 1525539) in space group P2_1/c."]}, "run_times": {"this_property": ["Our DFT code, r²SCAN+U single point with Bader charges (14 atoms, 175 k-points, spin-polarised): 84 s on 16 vCPUs (Intel Xeon)."]}}